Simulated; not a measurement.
{"formula": "NiMnTeS", "space_group": "R3m", "property": "altermagnetism and spin splitting", "method": {"name": "r²SCAN+rVV10", "program": "dft", "known_error": "Its classing of a given order agreed with a second analysis for all 137 antiferromagnets in our tests, so it is as sure as the calculated order and structure."}, "notes": ["These values belong to the calculated collinear order, which may well not be the real one, and another order would have others.", "The values leave out spin–orbit coupling.", "The remaining notes are on the crystal's structure and ground state.", "Without a U, r²SCAN+rVV10 can turn an insulating sulfide or selenide with moments into a metal, as r²SCAN did GaV₄S₈ in our tests, though most such metals had no gap in HSE06 either.", "r²SCAN+rVV10 can give a metal moments that are too large, or that the real one lacks, and can choose the wrong order."], "structure": {"cell": {"a": 3.881, "c": 18.917}, "sites": [["Ni", "3a", 0, 0, 0], ["Mn", "3a", 0, 0, 0.4025], ["Te", "3a", 0, 0, 0.6115], ["S", "3a", 0, 0, 0.117]], "relaxed_in": "r²SCAN+rVV10", "starting_structure": "a calculated one from the Alexandria database"}, "values": {"is_altermagnet": false, "largest_spin_moment_within_a_sphere_μB": 3.94}, "ground_state": {"method": "r²SCAN+rVV10", "program": "dft", "energy_above_hull_meV_per_atom": 126, "magnetic_order": "antiferromagnetic"}, "notes_on_the_results": {"notes": ["In the calculated order, spins are parallel out to 3.88 Å, and opposed in all of the Mn–Mn pairs at 6.69 Å and in none at 6.72 Å. The real crystal's pattern can be another.", "It isn't an altermagnet, since a translation takes one spin's atoms to the other's, which makes the two spins' bands the same at every k-point. None of the orders that were searched is one."]}}